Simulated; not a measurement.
{"material": "amorphous SiO₂/largely crystalline HfO₂ with an oxide layer of 75% Ta and 25% Ga", "family": "dipole layers between amorphous silica and largely crystalline hafnia", "design": {"dopant": "Ga", "codopant": "Ta", "share": 75}, "added_cations_1e14_per_cm2": {"Ga": 1.81, "Ta": 5.44}, "method": "Learned potentials made this structure. NEP89 quenched the two films, and PET-MAD relaxed them, and then, with every mass set to 25 u, melted the middle of the stack at 5000 K, held it at 3200 K for 4.5 ps, cooled it to 1400 K in 9 ps and then to 100 K, and relaxed it. r²SCAN at 500 eV (PAW, Γ point, dipole correction) then relaxed it for up to 12 steps, towards 0.12 eV/Å. Atoms tagged 0 stayed where the potentials put them, and those tagged 2 moved as one body. The undoped stacks' and crystalline oxides' values were calculated beforehand in the DFT code, with the same PAW files. A threshold shift is the vacuum step of a blank, which is the same stack with a layer of HfO₂, less this stack's.", "check_against_measurements": "This method missed its check: for six elements, differences between mean shifts were 0.32 V off, where 0.25 was allowed and predicting no change gives 0.44. That supports a large change's direction, and not its size. The other quantities are unchecked. No measured shift was compared for Ga.", "limits": "There is no silicon channel, gate metal or fixed charge, and the layer was put at the interface by hand. The potentials have no explicit long-range electrostatics. PET-MAD's energies favour large dipoles more than r²SCAN's do, so it probably exaggerates differences between layers. The slab's free faces can set its gap. The melt's height is fixed by an assumed volume for each oxide, which the added thickness mostly repeats.", "note": "This is one small glass. Its step scatters from glass to glass by 0.6 to 1.2 V, depending on the layer, so only the mean of many is a prediction. A state's shares are as the DFT code divides it among the atoms, and another division would give other shares.", "zero_of_the_shifts": "The blank only adds HfO₂ to HfO₂, which should shift nothing, yet its vacuum step lies 0.26 ± 0.05 V from that of the stack with no layer, for an unknown cause. So the zero of these shifts is unsure by about that much, and those from the blank were mostly more negative than the measured ones. This layer's mean shift is negative from the blank and positive from the stack with no layer, so the calculation doesn't show which way it moves a threshold.", "threshold_shift_of_all_cells_V": {"mean": -0.124, "standard_error": 0.075, "cells": 127, "mean_from_the_stack_with_no_layer": 0.145}, "r2SCAN": {"vacuum_step_hafnia_less_silica_eV": -0.555, "slab_gap_eV": 3.82, "highest_filled_state_shares": {"O": 0.94, "Si": 0.0, "Hf": 0.05, "Ta": 0.0, "Ga": 0.0}, "lowest_empty_state_shares": {"O": 0.36, "Si": 0.0, "Hf": 0.02, "Ta": 0.57, "Ga": 0.04}, "threshold_shift_V": -1.235, "largest_force_left_eV_per_angstrom": 0.063, "dopants": {"Ga": {"effective_coordination_number": 4.44, "oxygen_bond_angstrom": 1.911, "share_of_its_oxygens_on_Si": 0.0, "share_of_its_oxygens_on_Hf": 0.78}, "Ta": {"effective_coordination_number": 4.52, "oxygen_bond_angstrom": 1.909, "share_of_its_oxygens_on_Si": 0.25, "share_of_its_oxygens_on_Hf": 0.54}}, "Si_O_Si_bridges": 45, "oxygens_on_one_Si": 6, "O_O_bonds": 0}, "structure_from_the_learned_potentials": {"cell_angstrom": [10.5, 10.5, 30.0], "elements": "O O Si O Si O Si O O O O Si O Si O O Si O O O O O O Si O O O O Si O O O Si Si Si O O Si O O Si O Si O O Si Si O O Si O Si Si O Si Si O O O O O O O O O O O Si O O Si Si Hf O O Hf O Hf Hf O O O O O O Hf O Hf O O O O O Hf Hf O Hf Hf O O Hf Hf O O Hf Hf Hf O O Hf O Hf O O O O O O Hf Hf O O O Hf O Hf O O O O O O O O O O O O Hf O O O Hf Hf O Ta O Ta O O O O O O Ta O Ta O O O O Ta Ga Ga O O O Ta O O", "tags": "11100011000100101010111111001111011110100100110001010000101110011011010122222211221222221121222212211121121121211122221212121121112111112112112111111111111111111111111111", "positions_angstrom": [[7.18, 2.703, 10.438], [2.433, 5.874, 12.011], [9.383, 4.563, 12.563], [10.055, 2.446, 9.248], [4.059, 4.326, 6.298], [10.076, 6.903, 8.09], [2.001, 7.368, 11.463], [8.059, 1.049, 12.513], [9.13, 8.247, 6.211], [6.52, 6.773, 8.053], [8.006, 0.011, 6.143], [3.09, 4.754, 13.018], [5.602, 4.932, 6.232], [1.937, 6.441, 5.99], [1.2, 7.272, 10.061], [5.473, 0.71, 6.88], [5.641, 5.81, 12.008], [7.048, 4.171, 8.285], [4.786, 7.174, 12.091], [9.766, 10.467, 7.996], [9.033, 0.187, 10.371], [5.348, 8.17, 9.819], [5.421, 9.839, 11.788], [4.67, 8.515, 11.212], [4.788, 3.002, 9.43], [7.037, 6.422, 12.553], [3.003, 5.303, 5.452], [2.064, 6.485, 7.615], [8.928, 10.305, 11.932], [7.956, 3.739, 12.575], [2.0, 3.388, 9.617], [8.906, 4.727, 17.169], [3.913, 1.186, 6.724], [8.213, 7.236, 11.774], [6.228, 3.753, 9.642], [2.739, 4.916, 14.606], [9.398, 6.142, 12.084], [9.46, 9.825, 6.506], [5.932, 5.071, 10.583], [7.665, 1.368, 8.338], [1.809, 9.397, 6.247], [7.906, 7.48, 10.179], [6.841, 5.403, 7.229], [6.835, 9.361, 8.256], [10.311, 10.373, 12.733], [0.623, 2.904, 10.38], [6.793, 7.977, 9.112], [0.389, 10.054, 5.722], [3.007, 0.001, 6.015], [4.903, 0.698, 12.515], [3.948, 2.685, 6.006], [3.323, 3.034, 8.72], [1.074, 7.456, 8.45], [0.328, 6.162, 5.685], [9.141, 1.09, 9.012], [9.542, 6.713, 6.563], [3.573, 1.097, 11.688], [3.537, 4.511, 7.779], [3.054, 8.592, 11.154], [5.785, 2.052, 12.52], [10.405, 3.914, 11.452], [3.166, 1.264, 8.17], [1.465, 8.93, 7.81], [1.063, 1.632, 11.277], [2.497, 9.276, 15.118], [2.218, 7.992, 5.485], [2.519, 3.259, 12.722], [7.277, 2.376, 12.019], [8.254, 5.712, 6.45], [1.984, 0.744, 13.669], [6.946, 0.243, 7.386], [2.245, 1.697, 12.36], [9.836, 8.911, 24.111], [2.833, 2.414, 22.542], [8.082, 4.818, 24.537], [8.085, 1.003, 23.022], [9.831, 2.416, 22.539], [4.584, 1.003, 23.025], [4.455, 5.139, 19.281], [8.074, 9.066, 20.78], [2.833, 7.661, 22.526], [1.084, 10.055, 24.543], [1.403, 4.315, 17.149], [8.088, 10.06, 24.543], [9.835, 5.134, 22.723], [6.335, 8.912, 24.115], [6.333, 10.388, 22.733], [1.086, 6.249, 23.005], [10.146, 4.262, 19.475], [8.027, 1.315, 20.95], [4.581, 10.059, 24.548], [9.123, 9.362, 18.297], [9.84, 7.662, 22.523], [2.835, 3.667, 24.124], [6.334, 3.67, 24.119], [8.082, 2.374, 24.494], [2.911, 2.515, 20.481], [9.833, 3.668, 24.121], [9.836, 10.388, 22.727], [4.619, 1.221, 20.872], [2.818, 8.302, 17.02], [8.214, 5.253, 19.193], [4.586, 2.372, 24.499], [6.17, 9.472, 18.824], [6.382, 8.114, 20.468], [1.084, 1.002, 23.021], [9.653, 2.44, 20.392], [0.964, 9.168, 20.307], [1.084, 7.613, 24.481], [9.706, 8.089, 20.455], [1.085, 4.812, 24.539], [1.087, 5.566, 18.767], [3.054, 9.098, 18.82], [4.565, 9.086, 20.732], [6.334, 5.135, 22.717], [8.087, 7.619, 24.476], [6.33, 2.414, 22.538], [2.836, 5.132, 22.725], [2.862, 7.874, 20.431], [8.085, 6.252, 23.003], [9.33, 1.864, 16.199], [4.586, 4.816, 24.539], [8.134, 6.498, 20.834], [2.834, 8.91, 24.113], [2.636, 1.125, 19.049], [4.463, 0.064, 19.142], [1.08, 2.369, 24.496], [4.608, 6.522, 20.799], [7.29, 10.196, 16.655], [6.952, 3.369, 15.814], [6.336, 7.665, 22.524], [4.631, 0.324, 14.055], [2.54, 4.263, 19.573], [6.351, 4.307, 18.689], [1.059, 9.513, 17.352], [7.986, 3.822, 20.59], [4.588, 7.618, 24.476], [3.021, 6.637, 18.716], [6.42, 2.554, 20.273], [2.834, 10.386, 22.73], [1.229, 6.97, 16.982], [3.948, 10.397, 16.951], [4.585, 6.251, 23.004], [10.011, 8.086, 16.992], [4.717, 4.796, 12.879], [3.391, 0.745, 15.431], [4.718, 3.723, 20.654], [8.766, 3.619, 15.765], [10.193, 1.138, 18.834], [4.187, 4.383, 17.283], [4.912, 7.923, 16.628], [1.044, 1.775, 20.968], [5.304, 1.88, 18.533], [9.682, 4.369, 14.183], [0.964, 9.411, 13.884], [10.222, 8.84, 15.067], [6.617, 8.382, 17.235], [1.154, 7.962, 12.723], [4.386, 2.391, 15.814], [9.793, 6.822, 18.765], [8.09, 7.543, 16.433], [2.775, 3.741, 16.114], [1.157, 10.478, 18.953], [5.663, 3.091, 17.166], [8.405, 8.78, 12.262], [1.973, 2.022, 15.85], [6.689, 6.997, 18.715], [8.638, 0.688, 17.608], [7.774, 1.98, 18.538], [1.161, 6.558, 20.74]]}, "structure_after_r2SCAN": {"cell_angstrom": [10.5, 10.5, 30.0], "elements": "O O Si O Si O Si O O O O Si O Si O O Si O O O O O O Si O O O O Si O O O Si Si Si O O Si O O Si O Si O O Si Si O O Si O Si Si O Si Si O O O O O O O O O O O Si O O Si Si Hf O O Hf O Hf Hf O O O O O O Hf O Hf O O O O O Hf Hf O Hf Hf O O Hf Hf O O Hf Hf Hf O O Hf O Hf O O O O O O Hf Hf O O O Hf O Hf O O O O O O O O O O O O Hf O O O Hf Hf O Ta O Ta O O O O O O Ta O Ta O O O O Ta Ga Ga O O O Ta O O", "tags": "11100011000100101010111111001111011110100100110001010000101110011011010122222211221222221121222212211121121121211122221212121121112111112112112111111111111111111111111111", "positions_angstrom": [[7.274, 2.794, 10.442], [2.559, 5.946, 11.874], [9.499, 4.705, 12.502], [10.055, 2.446, 9.248], [4.059, 4.326, 6.298], [10.076, 6.903, 8.09], [2.053, 7.446, 11.451], [8.23, 1.142, 12.512], [9.13, 8.247, 6.211], [6.52, 6.773, 8.053], [8.006, 0.011, 6.143], [3.172, 4.89, 12.96], [5.602, 4.932, 6.232], [1.937, 6.441, 5.99], [1.218, 7.359, 10.062], [5.473, 0.71, 6.88], [5.718, 5.898, 12.014], [7.048, 4.171, 8.285], [4.901, 7.288, 12.165], [9.766, 10.467, 7.996], [9.022, 0.183, 10.345], [5.377, 8.189, 9.856], [5.451, 9.935, 11.815], [4.725, 8.595, 11.249], [4.815, 3.042, 9.451], [7.144, 6.458, 12.537], [3.003, 5.303, 5.452], [2.064, 6.485, 7.615], [9.026, 10.353, 11.918], [8.11, 3.811, 12.582], [2.014, 3.416, 9.556], [9.022, 5.231, 17.098], [3.913, 1.186, 6.724], [8.279, 7.321, 11.743], [6.257, 3.801, 9.67], [2.763, 5.185, 14.505], [9.495, 6.261, 11.97], [9.46, 9.825, 6.506], [5.976, 5.148, 10.577], [7.665, 1.368, 8.338], [1.809, 9.397, 6.247], [7.94, 7.539, 10.156], [6.841, 5.403, 7.229], [6.835, 9.361, 8.256], [10.489, 10.363, 12.548], [0.645, 2.96, 10.335], [6.793, 7.977, 9.112], [0.389, 10.054, 5.722], [3.007, 0.001, 6.015], [4.967, 0.829, 12.504], [3.948, 2.685, 6.006], [3.356, 3.042, 8.718], [1.074, 7.456, 8.45], [0.328, 6.162, 5.685], [9.141, 1.09, 9.012], [9.542, 6.713, 6.563], [3.637, 1.226, 11.668], [3.537, 4.511, 7.779], [3.115, 8.663, 11.15], [5.92, 2.129, 12.48], [10.48, 4.025, 11.376], [3.166, 1.264, 8.17], [1.465, 8.93, 7.81], [1.121, 1.736, 11.265], [2.64, 9.55, 15.09], [2.218, 7.992, 5.485], [2.6, 3.402, 12.676], [7.42, 2.456, 12.022], [8.254, 5.712, 6.45], [2.008, 0.968, 13.669], [6.946, 0.243, 7.386], [2.31, 1.848, 12.331], [9.961, 9.545, 24.057], [2.958, 3.048, 22.488], [8.206, 5.452, 24.484], [8.21, 1.637, 22.969], [9.956, 3.05, 22.485], [4.708, 1.637, 22.972], [4.598, 5.704, 19.197], [8.182, 9.669, 20.732], [2.958, 8.295, 22.472], [1.209, 10.689, 24.489], [1.486, 4.795, 17.112], [8.212, 10.694, 24.49], [9.96, 5.768, 22.669], [6.46, 9.546, 24.061], [6.458, 11.022, 22.68], [1.211, 6.883, 22.952], [10.265, 4.829, 19.423], [8.157, 1.918, 20.896], [4.706, 10.693, 24.494], [9.256, 9.886, 18.292], [9.964, 8.296, 22.469], [2.96, 4.301, 24.07], [6.459, 4.304, 24.065], [8.207, 3.008, 24.441], [3.039, 3.098, 20.425], [9.958, 4.302, 24.067], [9.961, 11.022, 22.673], [4.736, 1.815, 20.81], [2.97, 8.759, 17.033], [8.322, 5.83, 19.119], [4.711, 3.006, 24.445], [6.281, 10.016, 18.759], [6.512, 8.691, 20.421], [1.209, 1.636, 22.967], [9.783, 3.025, 20.339], [1.076, 9.748, 20.255], [1.209, 8.247, 24.428], [9.809, 8.687, 20.394], [1.21, 5.446, 24.485], [1.208, 6.104, 18.721], [3.146, 9.658, 18.804], [4.692, 9.674, 20.696], [6.459, 5.769, 22.664], [8.212, 8.253, 24.423], [6.454, 3.048, 22.485], [2.961, 5.766, 22.671], [2.994, 8.431, 20.391], [8.21, 6.886, 22.95], [9.446, 2.352, 16.16], [4.711, 5.45, 24.486], [8.254, 7.1, 20.772], [2.959, 9.544, 24.06], [2.762, 1.699, 18.98], [4.58, 0.61, 19.11], [1.205, 3.003, 24.442], [4.726, 7.096, 20.731], [7.443, 10.725, 16.614], [7.04, 3.853, 15.747], [6.461, 8.299, 22.471], [4.676, 0.582, 14.058], [2.672, 4.843, 19.514], [6.465, 4.872, 18.575], [1.189, 10.038, 17.279], [8.092, 4.416, 20.508], [4.713, 8.252, 24.423], [3.179, 7.2, 18.634], [6.549, 3.13, 20.206], [2.959, 11.02, 22.676], [1.334, 7.464, 16.972], [4.045, 10.834, 16.925], [4.71, 6.885, 22.95], [10.137, 8.606, 16.983], [4.801, 4.881, 12.875], [3.446, 1.133, 15.407], [4.852, 4.305, 20.563], [8.856, 4.088, 15.72], [10.327, 1.68, 18.794], [4.254, 4.815, 17.207], [5.054, 8.402, 16.575], [1.174, 2.374, 20.908], [5.436, 2.401, 18.462], [9.838, 4.678, 14.107], [1.142, 9.557, 13.833], [10.342, 9.173, 15.008], [6.742, 8.914, 17.182], [1.302, 7.986, 12.79], [4.443, 2.777, 15.742], [9.908, 7.367, 18.72], [8.212, 8.07, 16.396], [2.813, 4.121, 16.087], [1.299, 11.025, 18.881], [5.746, 3.594, 17.076], [8.444, 8.854, 12.259], [2.021, 2.408, 15.814], [6.813, 7.543, 18.671], [8.77, 1.222, 17.595], [7.913, 2.545, 18.488], [1.303, 7.136, 20.672]]}, "run_times": ["melt and quench of 2 cells with the learned potential PET-MAD, 64 runs (170 atoms): 2,412 to 5,219 s each on 4 vCPUs (AMD EPYC, Intel Xeon).", "r²SCAN relaxation, 128 runs (170 atoms): 120 to 754 s each on 16 vCPUs (AMD EPYC, Intel Xeon).", "HSE06 single point, 4 runs (170 atoms): 473 to 785 s each on 16 vCPUs (AMD EPYC, Intel Xeon)."]}